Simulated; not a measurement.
{"formula": "Na2CeVCl8", "space_group": "P2/m", "property": "effective masses", "method": {"name": "r²SCAN+U+rVV10 without spin–orbit coupling or phonons, as the bare bands' conductivity masses, averaged over each edge's carriers at 300 K", "program": "The DFT code and BoltzTraP2 26.3.1", "known_error": "Our tests don't cover masses that fail their checks, or that are from a gap under 0.1 eV."}, "notes": ["Values are capped at 50 mₑ. A heavier mass is only rough, and the interpolation's noise can make it far too light.", "These masses can depend strongly on the U, and with the same U two codes differed by a quarter in one of our tests. Real carriers in such a crystal may hop as small polarons, which are left out.", "The remaining notes are on the crystal's structure and ground state.", "r²SCAN leaves the 4f electron of trivalent Ce at the Fermi level, which can make an insulator a metal. A partly filled 4f shell has several states in r²SCAN, and a calculation can end in one that is up to 0.1 eV per atom above the lowest.", "Beside the open 4f shell of trivalent Ce, Eu or Yb, the gap in r²SCAN+U+rVV10 usually opens at the 4f levels, and was 4 to 8 times too narrow in our tests on five oxides.", "r²SCAN+U+rVV10 can choose the wrong magnetic order, or give one to a crystal that really has none."], "caution": "Some of these results are doubtful; see the notes after them.", "values": {"electron_mass_mₑ": null, "hole_mass_mₑ": null}, "structure": {"cell": {"a": 6.07, "b": 7.944, "c": 6.339, "beta": 91.77}, "sites": [["Na", "2i", 0, 0.2658, 0], ["Ce", "1g", 0.5, 0, 0.5], ["V", "1h", 0.5, 0.5, 0.5], ["Cl", "2m", 0.2368, 0, 0.1534], ["Cl", "2n", 0.2729, 0.5, 0.1932], ["Cl", "4o", 0.2716, 0.279, 0.6492]], "relaxed_in": "r²SCAN+U+rVV10 (U = 1 eV on V)", "starting_structure": "a calculated one from the Alexandria database"}, "ground_state": {"method": "r²SCAN+U+rVV10", "program": "dft", "energy_above_hull_meV_per_atom": 61, "magnetic_order": "antiferromagnetic"}, "notes_on_the_results": {"notes": ["Carrier masses, by BoltzTraP2 on the DFT code's bands in r²SCAN+U+rVV10 without spin–orbit coupling, whose gap is 0.09 eV. They are averaged over the carriers in all of a band edge's valleys at 300 K, with one relaxation time. The figures in these notes are only a guide, and aren't given as values.", "Electrons: 45.2 mₑ along b, 460 at 12° from a and 720 at 12° from the normal to the ab plane, with a harmonic mean of 120. Their density-of-states mass, with all bands and valleys, is 14.9 mₑ. At the edge's own wavevector, the next band of its spin lies 1.04 eV higher. Among the states within 0.1 eV of the edge, that vertical distance falls to about 0.69 eV.", "Holes: 300 mₑ along b, 9500 along [10−1] and over 100000 at 3° from [101], with a harmonic mean of 870. Their density-of-states mass, with all bands and valleys, is 16.0 mₑ. At the edge's own wavevector, the next band of its spin lies 1.42 eV lower. Among the states within 0.1 eV of the edge, that vertical distance falls to about 1.20 eV.", "The magnetic cell is twice as large as the crystal's primitive cell. That folds the bands, so the next band can be the same one, brought from another wavevector.", "With a gap under 0.1 eV the masses are unsure, since a slight error in the levels could close it, or change a light mass greatly."]}, "run_times": {"this_property": ["r²SCAN+U+rVV10 single point with band energies, 4 runs (24 atoms, 144 k-points, spin-polarised): from 6.1 min (bands at 32 k-points) to 13 min (bands at 320 k-points) on 16 vCPUs (Intel Xeon), summing to 35 min.", "BoltzTraP2, band interpolation and Boltzmann transport (24 atoms, 4 bands, 42 irreducible k-points): 3 s on 4 vCPUs (AMD EPYC).", "Together these used 9.4 vCPU-hours."]}}